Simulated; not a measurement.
{"formula": "MgCoP4O12", "space_group": "C2/c", "property": "surface energy and band edges", "of": {"face": "(1 1 -1)", "terminations": ["O, with Mg at 0.55 Å, O at 0.85 Å, PO2 at 1.18 Å, O at 1.99 Å, O at 2.20 Å, P2O (out of P2O2) at 2.40 Å and O at 2.63 Å beneath it as cut", "O (out of P2O2), with P at 1.45 Å, O at 1.74 Å, O at 2.00 Å, O at 2.32 Å and 2 O at 2.87 Å beneath it as cut"]}, "method": {"name": "r²SCAN+U (U = 2.3 eV on Co) on a slab", "program": "dft", "known_error": "Magnets with a gap are untested, and on ten faces of other crystals ionisation energies were on average 0.8 eV too low in r²SCAN and 0.4 eV off in HSE06, and up to 1.7 and 1.1 too low. No slab in those tests had a U."}, "notes": ["The slab was started in the crystal's magnetic order, and no other was tried at the face.", "The band edges are the crystal's own, and leave out the face's states in the gap, which either side may hold.", "The moments are sizes, for each element's outermost atoms, however deep those lie. Each is within a sphere whose radius is about 0.4 of its atom's shortest bond, so a change in that bond at the face changes the value by that alone.", "The cut isn't flat, but goes round some atoms.", "The cut breaks 7.2 Mg–O (2.00 to 2.14 Å) and 4.3 Co–O (2.03 to 2.12 Å) bonds per nm², for the two new faces together.", "The slab's two sides differ, so its energy and stress are their means, and any pair of numbers is in the order of the terminations.", "The slab is bare and stoichiometric. A learned potential (PET-OMat) chose its cut and starting positions, from which r²SCAN+U relaxed it, with its middle held. A reconstruction may have been missed.", "The remaining notes are on the crystal's structure and ground state.", "In our tests on oxides, the gap in r²SCAN with a U missed measured ones by 0.5 eV on average, and was about as often too wide as too narrow.", "r²SCAN+U can choose the wrong magnetic order, or give one to a crystal that really has none."], "caution": "Some of these results are doubtful; see the notes after them.", "structure": {"cell": {"a": 11.768, "b": 8.267, "c": 10.023, "beta": 119.01}, "sites": [["Mg", "4e", 0, 0.552, 0.25], ["Co", "4c", 0.25, 0.25, 0], ["P", "8f", 0.0093, 0.2389, 0.4778], ["P", "8f", 0.1972, 0.0097, 0.6958], ["O", "8f", 0.0292, 0.3803, 0.4033], ["O", "8f", 0.0465, 0.2608, 0.9158], ["O", "8f", 0.0766, 0.108, 0.1495], ["O", "8f", 0.1447, 0.146, 0.5664], ["O", "8f", 0.1995, 0.421, 0.8225], ["O", "8f", 0.2326, 0.0777, 0.8466]], "relaxed_in": "r²SCAN+U (U = 2.3 eV on Co)", "starting_structure": "a calculated one from the Materials Project", "slab": {"atoms": 108, "thickness_A": 18.5, "surface_cell": {"a": 7.19, "b": 9.75, "gamma": 99.1}}}, "values": {"mean_surface_energy_J_per_m2": 0.75, "ionisation_energy_eV": [8.02, 8.89], "electron_affinity_eV": [4.2, 5.06], "filled_surface_states_above_valence_top_eV": 0.6, "empty_surface_states_below_conduction_bottom_eV": 0.28, "mean_tensile_surface_stress_averaged_over_directions_N_per_m": 0.7, "outer_atoms_move_out_from_slab_middle_A": [{"O": -0.05}, {"O": 0.23}], "moment_within_spheres_of_topmost_atoms_μB": [{"Co": 2.62}, {"Co": 2.54}], "their_moment_within_spheres_in_the_crystal_μB": [{"Co": 2.63}, {"Co": 2.63}]}, "ground_state": {"method": "r²SCAN+U", "program": "dft", "energy_above_hull_meV_per_atom": 0, "magnetic_order": "antiferromagnetic"}, "notes_on_the_results": {"notes": ["A calculation of the band edges in HSE06 failed.", "In the slab's middle, the orbitals that have a U started from the crystal's own filling. Near its faces they went on from a thinner slab's, which had started from that too. The free atoms were slightly shaken. Some or all of the outer Co ions ended in another filling than the crystal's. The outer ions' other fillings weren't searched, and one may lie lower."]}, "run_times": {"this_property": ["The learned potential PET-OMat, first guess at the structure, which DFT may not use (36 atoms): 9 s on 4 vCPUs (Intel Xeon).", "The learned potential PET-OMat, screening and relaxations of candidate slabs, 4 runs: from 3.6 min (at most 96 atoms, 1 face) to 15 min (at most 200 atoms, 10 faces) on 16 vCPUs, summing to 28 min.", "r²SCAN+U relaxation in a fixed cell, 9 runs (spin-polarised): from 57 s (36 atoms, 30 k-points, 7 steps) to 7.2 min (108 atoms, 9 k-points, cell with vacuum, 13 steps) on 16 vCPUs, summing to 31 min.", "r²SCAN+U single point, 14 runs (spin-polarised): from 10 s (36 atoms, 30 k-points) to 2.6 min (108 atoms, 9 k-points, cell with vacuum) on 16 vCPUs, summing to 16 min.", "r²SCAN+U single point with band energies, 5 runs (spin-polarised): from 11 s (36 atoms, 18 k-points, bands at 1 k-point) to 5.7 min (108 atoms, 6 k-points, bands at 17 k-points, cell with vacuum) on 16 vCPUs, summing to 14 min.", "HSE06 single point with band energies (36 atoms, 16 k-points, bands at 1 k-point, spin-polarised): 3.3 min on 16 vCPUs (Intel Xeon).", "HSE06 single point, unfinished, 2 runs (72 atoms, 4 k-points, spin-polarised, cell with vacuum): 20 h each on 16 vCPUs (Intel Xeon).", "HSE06 single point (72 atoms, 4 k-points, spin-polarised, cell with vacuum): 2.8 h on 16 vCPUs (Intel Xeon).", "Together these used 710 vCPU-hours.", "These runs were for 3 cuts of its faces together."]}}